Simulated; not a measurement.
{"material": "amorphous SiO₂/largely crystalline HfO₂ with an oxide layer of 75% Pm and 25% Ce", "family": "dipole layers between amorphous silica and largely crystalline hafnia", "design": {"dopant": "Ce", "codopant": "Pm", "share": 75}, "added_cations_1e14_per_cm2": {"Ce": 1.81, "Pm": 5.44}, "method": "Learned potentials made this structure. NEP89 quenched the two films, and PET-MAD relaxed them, and then, with every mass set to 25 u, melted the middle of the stack at 5000 K, held it at 3200 K for 4.5 ps, cooled it to 1400 K in 9 ps and then to 100 K, and relaxed it. r²SCAN in our DFT code at 500 eV (PAW, Γ point, dipole correction) then relaxed it for up to 12 steps, towards 0.12 eV/Å. Atoms tagged 0 stayed where the potentials put them, and those tagged 2 moved as one body. The undoped stacks' and crystalline oxides' values were calculated beforehand in our DFT code, with the same PAW files. A threshold shift is the vacuum step of a blank, which is the same stack with a layer of HfO₂, less this stack's. The learned potential is poor for open 4f shells, so it melted La in place of Pm, and only the DFT relaxation tells the two apart. There Pm is trivalent, with its 4f electrons held in the core, so their levels are left out of the gap.", "check_against_measurements": "This method missed its check: for six elements, differences between mean shifts were 0.32 V off, where 0.25 was allowed and predicting no change gives 0.44. That supports a large change's direction, and not its size. The other quantities are unchecked. No measured shift was compared for Ce. No measured shift was compared for Pm.", "limits": "There is no silicon channel, gate metal or fixed charge, and the layer was put at the interface by hand. The potentials have no explicit long-range electrostatics. PET-MAD's energies favour large dipoles more than r²SCAN's do, so it probably exaggerates differences between layers. The slab's free faces can set its gap. The melt's height is fixed by an assumed volume for each oxide, which the added thickness mostly repeats.", "note": "This is one small glass. Its step scatters from glass to glass by 0.6 to 1.2 V, depending on the layer, so only the mean of many is a prediction. A state's shares are as our DFT code divides it among the atoms, and another division would give other shares.", "caution": "Some of these results are doubtful; see the notes after them.", "zero_of_the_shifts": "The blank only adds HfO₂ to HfO₂, which should shift nothing, yet its vacuum step lies 0.26 ± 0.05 V from that of the stack with no layer, for an unknown cause. So the zero of these shifts is unsure by about that much, and those from the blank were mostly more negative than the measured ones.", "threshold_shift_of_all_cells_V": {"mean": -0.546, "standard_error": 0.064, "cells": 127, "mean_from_the_stack_with_no_layer": -0.279}, "r2SCAN": {"vacuum_step_hafnia_less_silica_eV": -0.222, "slab_gap_eV": 1.612, "highest_filled_state_shares": {"O": 0.93, "Si": 0.0, "Hf": 0.06, "Pm": 0.0, "Ce": 0.0}, "lowest_empty_state_shares": {"O": 0.04, "Si": 0.0, "Hf": 0.0, "Pm": 0.0, "Ce": 0.95}, "threshold_shift_V": -0.746, "largest_force_left_eV_per_angstrom": 0.274, "dopants": {"Ce": {"effective_coordination_number": 4.59, "oxygen_bond_angstrom": 2.221, "share_of_its_oxygens_on_Si": 0.0, "share_of_its_oxygens_on_Hf": 0.73}, "Pm": {"effective_coordination_number": 5.44, "oxygen_bond_angstrom": 2.372, "share_of_its_oxygens_on_Si": 0.5, "share_of_its_oxygens_on_Hf": 0.45}}, "Si_O_Si_bridges": 43, "oxygens_on_one_Si": 10, "O_O_bonds": 0}, "structure_from_the_learned_potentials": {"cell_angstrom": [10.5, 10.5, 30.0], "elements": "O O O Si O O Si O O Si Si Si O O Si Si O Si O Si O Si Si Si O O Si O Si O O O Si Si O O Si O O Si O O Si O O O O O O O O O O Si O Si Si O O Si O O O O O O O O Si O O O O Hf Hf O O O O O O O O Hf Hf O O Hf O O O Hf O O O O Hf Hf O O O O Hf O Hf O O O Hf O Hf Hf O O O O O Hf Hf Hf O O O Hf Hf O O Hf O Hf O O O Hf O Hf O O O O Hf O Hf O O Pm Pm Pm O Pm O O Pm O O O O O Ce O Pm O O Ce O", "tags": "011011110011110001000010000011011101011110111101000011001110011110001010212112212221211212111111112222111222212212111221122122111222221121122211111111111111111111111", "positions_angstrom": [[9.99, 1.163, 5.666], [6.922, 0.898, 11.277], [6.873, 9.165, 14.38], [6.334, 0.602, 7.456], [9.943, 7.983, 9.623], [7.389, 5.37, 13.362], [1.06, 7.867, 16.795], [2.167, 0.027, 12.199], [8.33, 4.993, 8.159], [7.31, 4.896, 9.423], [0.063, 1.741, 9.587], [4.236, 8.578, 10.12], [7.989, 9.066, 10.764], [10.468, 2.912, 10.698], [10.016, 8.405, 8.047], [2.273, 7.023, 7.276], [2.165, 5.665, 6.378], [8.316, 5.183, 12.118], [5.89, 4.426, 8.743], [10.462, 2.546, 6.456], [2.137, 4.033, 8.448], [7.879, 7.685, 6.233], [3.387, 4.361, 12.372], [8.198, 4.75, 6.542], [9.816, 9.944, 7.546], [5.176, 10.099, 6.904], [4.969, 8.501, 7.126], [7.59, 0.715, 6.438], [5.344, 0.417, 11.569], [7.352, 6.557, 9.796], [8.616, 7.689, 7.671], [4.102, 1.185, 10.862], [0.528, 4.134, 11.578], [8.52, 7.568, 10.373], [2.608, 6.528, 8.802], [7.782, 4.273, 10.836], [9.007, 10.452, 6.221], [1.789, 3.892, 12.57], [3.462, 4.635, 10.725], [7.84, 0.07, 10.169], [4.412, 8.295, 13.613], [3.49, 7.952, 6.682], [3.332, 7.357, 12.788], [9.792, 4.563, 12.561], [9.279, 0.789, 10.01], [4.342, 3.32, 13.094], [8.546, 9.016, 5.469], [4.502, 10.215, 15.471], [6.987, 0.029, 8.821], [0.841, 7.789, 7.326], [8.214, 6.169, 5.699], [1.482, 3.083, 6.095], [3.683, 7.471, 11.176], [5.311, 9.515, 14.236], [6.249, 7.796, 6.388], [5.566, 3.624, 7.344], [2.352, 5.145, 9.637], [3.676, 5.795, 13.122], [1.51, 1.084, 9.81], [2.477, 4.132, 6.863], [10.492, 2.224, 8.038], [0.736, 6.362, 16.142], [5.322, 9.402, 11.014], [2.999, 9.565, 9.78], [1.841, 7.696, 13.276], [5.664, 2.043, 7.656], [4.088, 3.887, 6.715], [4.992, 8.235, 8.715], [2.635, 0.358, 10.722], [6.736, 4.058, 6.295], [0.97, 5.282, 10.506], [9.41, 3.754, 6.112], [3.584, 0.4, 22.517], [9.592, 0.269, 20.42], [2.171, 5.657, 23.002], [8.414, 6.527, 15.881], [0.762, 4.395, 18.076], [8.792, 2.158, 24.481], [8.794, 9.154, 24.482], [2.249, 5.891, 20.858], [1.056, 0.408, 22.716], [6.307, 3.909, 22.717], [0.734, 9.158, 24.528], [0.459, 2.699, 15.635], [10.088, 0.407, 24.109], [0.041, 1.831, 17.331], [4.611, 5.243, 19.865], [2.172, 9.157, 23.002], [2.412, 2.169, 20.869], [8.793, 5.659, 24.484], [10.402, 8.796, 16.158], [4.065, 3.428, 20.479], [8.371, 4.213, 18.442], [5.997, 10.128, 18.045], [4.951, 1.677, 20.173], [2.197, 8.945, 20.91], [4.633, 7.325, 20.368], [6.35, 0.205, 19.927], [8.835, 7.402, 22.524], [3.542, 9.155, 24.475], [8.836, 0.402, 22.525], [0.734, 2.158, 24.529], [0.927, 7.297, 20.348], [7.59, 9.383, 20.925], [1.118, 2.48, 18.96], [6.308, 0.41, 22.716], [3.583, 3.904, 22.518], [1.055, 3.907, 22.714], [4.836, 7.407, 24.103], [8.766, 7.2, 18.332], [7.424, 9.158, 23.009], [2.17, 2.158, 23.001], [2.388, 2.638, 15.666], [5.982, 2.157, 24.53], [9.92, 5.91, 20.327], [0.936, 0.49, 19.624], [1.109, 7.393, 18.359], [4.835, 0.406, 24.102], [10.088, 3.906, 24.108], [4.278, 9.097, 17.306], [4.791, 9.469, 20.481], [1.057, 7.406, 22.715], [6.309, 7.409, 22.718], [8.674, 3.977, 20.445], [4.836, 3.907, 24.103], [5.982, 5.657, 24.53], [2.48, 8.492, 16.318], [8.262, 7.366, 20.275], [6.428, 3.311, 16.145], [7.422, 2.158, 23.008], [3.541, 2.155, 24.472], [3.542, 5.658, 24.473], [0.735, 5.656, 24.528], [10.088, 7.406, 24.108], [9.956, 8.768, 20.416], [9.605, 5.536, 17.387], [3.585, 7.403, 22.517], [8.322, 0.472, 18.91], [7.468, 5.562, 20.974], [8.833, 3.906, 22.525], [7.423, 5.658, 23.01], [5.982, 9.159, 24.53], [3.054, 0.175, 20.237], [6.376, 7.497, 19.615], [5.28, 0.372, 13.199], [1.496, 9.919, 14.276], [9.936, 7.012, 14.152], [6.196, 5.778, 15.401], [7.569, 2.229, 20.858], [7.797, 8.876, 16.927], [8.902, 6.712, 11.716], [3.04, 3.321, 18.751], [8.462, 0.337, 13.628], [10.16, 2.608, 20.273], [4.108, 5.002, 16.418], [9.862, 9.172, 13.518], [8.022, 0.761, 15.853], [5.711, 7.82, 16.485], [8.015, 2.335, 17.165], [10.495, 1.34, 14.316], [4.496, 2.378, 15.195], [9.424, 3.97, 15.964], [3.305, 0.06, 18.314], [2.94, 5.411, 17.962], [3.766, 7.553, 18.621]]}, "structure_after_r2SCAN": {"cell_angstrom": [10.5, 10.5, 30.0], "elements": "O O O Si O O Si O O Si Si Si O O Si Si O Si O Si O Si Si Si O O Si O Si O O O Si Si O O Si O O Si O O Si O O O O O O O O O O Si O Si Si O O Si O O O O O O O O Si O O O O Hf Hf O O O O O O O O Hf Hf O O Hf O O O Hf O O O O Hf Hf O O O O Hf O Hf O O O Hf O Hf Hf O O O O O Hf Hf Hf O O O Hf Hf O O Hf O Hf O O O Hf O Hf O O O O Hf O Hf O O Pm Pm Pm O Pm O O Pm O O O O O Ce O Pm O O Ce O", "tags": "011011110011110001000010000011011101011110111101000011001110011110001010212112212221211212111111112222111222212212111221122122111222221121122211111111111111111111111", "positions_angstrom": [[9.99, 1.163, 5.666], [7.014, 0.962, 11.195], [7.086, 9.172, 13.981], [6.334, 0.602, 7.456], [9.934, 7.949, 9.62], [7.188, 5.134, 13.211], [1.41, 7.638, 16.256], [2.366, 0.191, 12.166], [8.33, 4.993, 8.159], [7.31, 4.896, 9.423], [0.117, 1.745, 9.582], [4.273, 8.618, 10.112], [8.01, 9.079, 10.738], [10.499, 2.898, 10.707], [10.016, 8.405, 8.047], [2.273, 7.023, 7.276], [2.165, 5.665, 6.378], [8.283, 5.142, 12.108], [5.89, 4.426, 8.743], [10.462, 2.546, 6.456], [2.137, 4.033, 8.448], [7.879, 7.685, 6.233], [3.398, 4.368, 12.358], [8.198, 4.75, 6.542], [9.816, 9.944, 7.546], [5.176, 10.099, 6.904], [4.969, 8.501, 7.126], [7.59, 0.715, 6.438], [5.417, 0.51, 11.447], [7.337, 6.554, 9.788], [8.616, 7.689, 7.671], [4.216, 1.27, 10.672], [0.527, 4.13, 11.589], [8.499, 7.562, 10.378], [2.608, 6.528, 8.802], [7.851, 4.242, 10.78], [9.007, 10.452, 6.221], [1.768, 3.912, 12.633], [3.428, 4.601, 10.71], [7.897, 0.073, 10.122], [4.591, 8.309, 13.398], [3.49, 7.952, 6.682], [3.442, 7.394, 12.709], [9.791, 4.603, 12.54], [9.351, 0.759, 9.977], [4.355, 3.278, 12.967], [8.546, 9.016, 5.469], [4.83, 10.143, 15.283], [6.987, 0.029, 8.821], [0.841, 7.789, 7.326], [8.214, 6.169, 5.699], [1.482, 3.083, 6.095], [3.772, 7.447, 11.091], [5.523, 9.501, 13.969], [6.249, 7.796, 6.388], [5.566, 3.624, 7.344], [2.342, 5.148, 9.636], [3.626, 5.814, 13.063], [1.582, 1.133, 9.754], [2.477, 4.132, 6.863], [10.492, 2.224, 8.038], [1.088, 6.184, 15.502], [5.371, 9.476, 10.948], [3.035, 9.6, 9.766], [1.978, 7.881, 13.134], [5.664, 2.043, 7.656], [4.088, 3.887, 6.715], [4.992, 8.235, 8.715], [2.74, 0.443, 10.661], [6.736, 4.058, 6.295], [0.964, 5.285, 10.518], [9.41, 3.754, 6.112], [3.866, 0.099, 21.97], [9.9, -0.024, 19.882], [2.454, 5.356, 22.455], [8.792, 6.43, 15.394], [1.155, 4.102, 17.286], [9.074, 1.857, 23.935], [9.076, 8.853, 23.936], [2.503, 5.609, 20.304], [1.338, 0.106, 22.17], [6.59, 3.607, 22.17], [1.016, 8.857, 23.982], [0.779, 2.795, 15.103], [10.37, 0.105, 23.562], [0.278, 1.664, 16.693], [4.837, 4.955, 19.312], [2.454, 8.856, 22.456], [2.675, 1.888, 20.329], [9.075, 5.357, 23.937], [10.739, 8.615, 15.712], [4.322, 3.131, 19.934], [8.621, 4.113, 17.919], [6.354, 9.843, 17.59], [5.232, 1.404, 19.683], [2.494, 8.637, 20.357], [4.825, 7.042, 19.89], [6.671, -0.046, 19.433], [9.118, 7.1, 21.978], [3.824, 8.854, 23.928], [9.118, 0.101, 21.979], [1.016, 1.857, 23.983], [1.192, 7.036, 19.798], [7.844, 9.069, 20.387], [1.435, 2.128, 18.303], [6.59, 0.108, 22.17], [3.865, 3.603, 21.972], [1.337, 3.606, 22.167], [5.118, 7.106, 23.557], [8.966, 7.092, 17.812], [7.706, 8.857, 22.463], [2.452, 1.857, 22.455], [2.528, 1.818, 15.161], [6.264, 1.856, 23.984], [10.19, 5.619, 19.635], [1.215, 0.201, 19.046], [1.281, 7.006, 17.778], [5.117, 0.105, 23.556], [10.37, 3.605, 23.561], [4.619, 8.846, 16.939], [5.065, 9.189, 19.908], [1.339, 7.105, 22.169], [6.591, 7.107, 22.172], [8.975, 3.724, 19.882], [5.118, 3.606, 23.556], [6.264, 5.355, 23.984], [2.812, 8.34, 15.923], [8.481, 7.101, 19.721], [6.746, 2.984, 15.782], [7.704, 1.857, 22.462], [3.823, 1.854, 23.926], [3.825, 5.357, 23.927], [1.018, 5.355, 23.982], [10.37, 7.105, 23.561], [10.248, 8.491, 19.934], [9.947, 5.444, 16.928], [3.867, 7.102, 21.971], [8.659, 0.159, 18.387], [7.769, 5.271, 20.44], [9.115, 3.604, 21.979], [7.705, 5.357, 22.464], [6.264, 8.858, 23.983], [3.347, -0.092, 19.735], [6.572, 7.145, 19.152], [5.375, 0.466, 13.069], [1.58, 10.132, 14.177], [10.305, 7.153, 13.737], [6.665, 5.422, 15.378], [7.885, 1.914, 20.285], [8.055, 8.713, 16.355], [8.824, 6.708, 11.746], [3.324, 3.029, 18.194], [8.625, 0.331, 13.292], [10.451, 2.389, 19.553], [4.422, 4.534, 15.906], [10.077, 9.296, 13.23], [8.35, 0.473, 15.49], [6.012, 7.551, 16.082], [8.433, 2.118, 16.719], [10.525, 1.527, 13.872], [4.707, 2.2, 14.913], [9.609, 3.871, 15.548], [3.596, -0.131, 17.835], [3.25, 5.134, 17.434], [3.94, 7.25, 18.148]]}, "notes_on_the_results": {"known_limit": "Where our DFT code holds a lanthanide's 4f shell in the core, it uses pslibrary's PAW files with an added f projector. That projector was set by agreement with VASP, so a repeat in VASP isn't wholly independent. "}, "run_times": ["melt and quench of 2 cells with the learned potential PET-MAD, 64 runs (165 atoms): 2,588 to 6,067 s each on 4 vCPUs (AMD EPYC, Intel Xeon).", "r²SCAN relaxation in our DFT code, 128 runs (165 atoms): 529 to 2,604 s each on 16 vCPUs (AMD EPYC, Intel Xeon).", "HSE06 single point in our DFT code, 4 runs (165 atoms): 817 to 1,322 s each on 16 vCPUs (AMD EPYC, Intel Xeon)."]}